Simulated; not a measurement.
{"material": "P2₁3 CoSi(110) on Cmcm CaAg(111)", "family": "joints between two conductors", "design": {"substrate": "CaAg", "film": "CoSi", "fit": 1}, "method": "One abrupt interface between two stoichiometric slabs in vacuum, at 0 K, with the film strained to the substrate. Indices are on the axes of each space group's standard setting. Each crystal was relaxed beforehand in r²SCAN+rVV10 in VASP. The learned potential PET-MAD ranked its faces and endings, and with D3 chose the arrangement, and but for magnetic metals and some other magnets set the film's thinning and inner displacements and each slab's far face, which DFT holds as they are. r²SCAN+rVV10 in our DFT code (PAW, 480 eV, dipole correction) relaxed up to 6 Å on each side of the interface, and the same atoms of each slab alone, for up to three pairs of endings. The values are those of the pair with the highest work of separation less the cost of its two cuts, which is the potential's less what the bare slabs gain in DFT.", "check_against_measurements": {"summary": "The works were compared with published values for 30 pairs. The 6 pairs of solid elements, whose values rest on estimated surface energies, were 0.27 J/m² off (root mean square), but the 24 of a metal on a carbide, nitride or boride, mostly measured as liquid drops and then raised by 28% (the median by which the solid metals' calculated surface energies exceed their liquids' measured surface tensions), were 1.3 J/m² too high on average, and their differences hardly beat predicting none (1.15 against 1.26 J/m²). The work functions of 41 faces, nearly all of elements, were 0.31 eV off, and 0.11 eV too low on average. Works between other compounds, and the distance, are unchecked. About a fifth of the library was added after this comparison: most of its magnets, ordered alloys and semimetals, every crystal of over 24 atoms, and those with Pr, Nd or a noble gas.", "properties": {"work of separation": {"bar": "missed, with an error in a change of 1.18 J/m², against a bar of 0.45 and 1.44 for predicting no change", "least_change_taken_as_resolved": "1.45 J/m²"}, "contact potential": {"bar": "missed, with an error in a change of 0.41 eV, against a bar of 0.30 and 0.82 for predicting no change", "least_change_taken_as_resolved": "0.45 eV"}}}, "warnings": ["Nothing tests how far the two crystals would react in time, or whether this interface could be grown. Other faces, endings or oxygen contents can give very different values."], "substrate": {"formula": "CaAg", "space_group": "Cmcm", "lattice_lengths_A": [3.979, 11.276, 4.695], "face": "(111)", "cells_in_the_ending": 1, "outer_planes_before_relaxing": "CaAg, CaAg at 0.9 Å, CaAg at 3.0 Å", "on_the_relaxed_bare_face": "each element's outermost atom lies at a depth of 0.0 Å for Ag and 0.1 Å for Ca", "bare_work_function_eV": 3.18}, "film": {"formula": "CoSi", "space_group": "P2_13", "lattice_lengths_A": [4.376, 4.376, 4.376], "face": "(110)", "cells_in_the_ending": 1, "outer_planes_before_relaxing": "Si, CoSi at 0.6 Å, Co₂ at 1.4 Å, CoSi at 2.1 Å", "on_the_relaxed_bare_face": "each element's outermost atom lies at a depth of 0.0 Å for Si and 0.6 Å for Co", "note": "The lattice lengths are the unstrained crystal's, and the bare levels the strained film's.", "bare_work_function_eV": 5.1}, "fit": "4 cells of CoSi(110) on 3 of CaAg(111), with [1-11] along [11-2], in 107.8 Å² and 176 atoms; the film is strained by +2.8% and −3.2% in the plane and +0.3% along its normal", "values": {"work_of_separation_J_per_m2": 2.12, "shortest_distance_across_A": 2.47, "contact_potential_eV": 1.92}, "standard_errors": {}, "definitions": {"work_of_separation_J_per_m2": "The energy to part the interface into two relaxed slabs, with the film still strained.", "shortest_distance_across_A": "The shortest distance between an atom of the substrate and one of the film.", "contact_potential_eV": "The film's work function less the substrate's, on the bare faces that join."}, "search": ["the learned potential PET-MAD, with D3's dispersion, relaxed 32 placings, and has a work of separation of 2.30 J/m² for this one", "CaAg ends, before relaxing and in one cell of its face, in CaAg, CaAg at 0.9 Å, CaAg at 3.0 Å", "CoSi ends, before relaxing and in one cell of its face, in Si, CoSi at 0.6 Å, Co₂ at 1.4 Å, CoSi at 2.1 Å", "CoSi is chiral, and the search may have laid it in either hand"], "other_endings": [], "bonding": "shortest distance across 2.47 Å (Si–Ag, the film's atom first); contacts within 1.17 times their covalent radii and 0.7 Å of both atoms' shortest: Si–Ag 7.4 per nm² at 2.47–2.92 Å, Co–Ag 4.6 per nm² at 2.63–3.16 Å, Si–Ca 12.1 per nm² at 2.71–3.31 Å, Co–Ca 9.3 per nm² at 2.80–3.29 Å", "structure": {"cell_A": [[-4.655, 6.011, 0.0], [-13.282, -6.011, 0.0], [0.0, 0.0, 35.84]], "symbols": "Ag Ca Ca Ag Ag Ca Ca Ag Ag Ca Ca Ag Ag Ca Ca Ag Ag Ca Ca Ag Ag Ca Ca Ag Ag Ca Ca Ag Ag Ca Ca Ag Ag Ca Ca Ag Ag Ca Ca Ag Ag Ca Ca Ag Ag Ca Ca Ag Si Co Si Co Co Co Si Si Si Co Si Co Co Co Si Si Si Co Si Co Co Co Si Si Si Co Si Co Co Co Si Si Si Co Si Co Co Co Si Si Si Co Si Co Co Co Si Si Si Co Si Co Co Co Si Si Si Co Si Co Co Co Si Si Si Co Si Co Co Co Si Si Si Co Si Co Co Co Si Si Si Co Si Co Co Co Si Si Si Co Si Co Co Co Si Si Si Co Si Co Co Co Si Si Si Co Si Co Co Co Si Si Si Co Si Co Co Co Si Si Si Co Si Co Co Co Si Si", "substrate_atoms": 48, "positions_from_the_learned_potential_A": [[-8.81, 2.89, 6.52], [-10.18, 0.04, 6.64], [-5.81, 3.58, 7.22], [-7.18, 0.75, 7.39], [-2.79, -0.68, 9.3], [-8.82, 2.49, 9.51], [-11.78, 0.02, 10.12], [-5.84, 3.19, 10.34], [-7.34, 1.86, 12.37], [-2.79, -1.01, 12.39], [-10.41, 2.72, 12.94], [-5.72, -0.28, 13.61], [-6.11, 3.71, 14.84], [-7.79, 1.12, 15.41], [-3.98, -1.46, 16.26], [-10.79, 1.38, 15.45], [-2.83, 2.89, 6.52], [-4.2, 0.04, 6.64], [-13.11, -2.43, 7.22], [-1.2, 0.75, 7.39], [-14.75, -0.68, 9.3], [-2.84, 2.49, 9.51], [-5.8, 0.02, 10.12], [-13.14, -2.82, 10.34], [-1.35, 1.74, 12.23], [-14.68, -1.08, 12.52], [-4.32, 2.44, 12.85], [-17.62, -0.4, 13.35], [-13.44, -2.38, 15.24], [-1.51, 0.96, 15.24], [-3.43, 4.31, 16.14], [-4.6, 1.33, 15.69], [-10.13, -3.12, 6.52], [-16.15, 0.04, 6.64], [-7.14, -2.43, 7.22], [-13.16, 0.75, 7.39], [-8.77, -0.68, 9.3], [-10.14, -3.52, 9.51], [-17.76, 0.02, 10.12], [-7.16, -2.82, 10.34], [-13.35, 1.81, 12.35], [-8.7, -0.95, 12.43], [-11.7, -3.52, 12.87], [-11.72, -0.3, 13.31], [-7.19, -1.92, 16.13], [-13.56, 0.65, 15.63], [-10.43, -1.57, 15.7], [-11.77, -4.72, 15.65], [-12.29, -1.66, 29.32], [-5.73, 4.84, 28.75], [-13.12, -5.34, 28.77], [-10.94, -4.87, 28.11], [-13.18, -3.28, 27.91], [-16.8, -0.94, 27.18], [-10.9, -2.77, 27.39], [-1.18, -0.31, 26.68], [-12.27, -4.78, 26.32], [-14.47, -4.17, 25.71], [-13.16, -2.38, 25.72], [-11.0, -1.81, 25.06], [-4.5, 5.72, 24.81], [-12.23, -3.94, 24.18], [-15.49, 0.27, 24.18], [-14.54, -3.31, 23.61], [-12.35, -1.79, 23.23], [-5.76, 4.84, 22.64], [-13.08, -5.37, 22.63], [-10.91, -4.81, 22.0], [-13.22, -3.29, 21.76], [-16.82, -0.94, 21.11], [-10.91, -2.73, 21.11], [-1.19, -0.32, 20.52], [-12.29, -4.78, 20.16], [-14.49, -4.14, 19.62], [-13.14, -2.32, 19.48], [-10.95, -1.84, 18.9], [-4.55, 5.79, 18.7], [-12.26, -3.89, 18.09], [-15.56, 0.26, 18.07], [-14.48, -3.19, 17.51], [-7.8, -1.66, 29.32], [-14.53, -1.17, 28.75], [-13.29, 0.68, 28.77], [-11.11, 1.14, 28.11], [-8.7, -3.28, 27.91], [-12.32, -0.94, 27.18], [-6.42, -2.77, 27.39], [-14.63, -0.31, 26.68], [-12.44, 1.24, 26.32], [-9.99, -4.17, 25.71], [-8.68, -2.38, 25.72], [-6.51, -1.81, 25.06], [-13.3, -0.29, 24.81], [-12.4, 2.07, 24.18], [-11.0, 0.27, 24.18], [-10.06, -3.31, 23.61], [-7.87, -1.79, 23.23], [-14.56, -1.17, 22.65], [-13.24, 0.64, 22.63], [-11.07, 1.19, 22.0], [-8.72, -3.3, 21.76], [-12.3, -0.94, 21.11], [-6.42, -2.74, 21.08], [-14.63, -0.33, 20.53], [-12.44, 1.2, 20.16], [-9.99, -4.19, 19.66], [-8.65, -2.33, 19.46], [-6.46, -1.84, 18.88], [-13.35, -0.25, 18.68], [-12.38, 2.06, 18.08], [-11.07, 0.22, 18.02], [-9.97, -3.46, 17.58], [-7.98, 4.35, 29.32], [-10.04, -1.17, 28.75], [-8.81, 0.68, 28.77], [-6.63, 1.14, 28.11], [-8.87, 2.73, 27.91], [-7.83, -0.94, 27.18], [-6.59, 3.24, 27.39], [-10.14, -0.31, 26.68], [-7.95, 1.24, 26.32], [-10.16, 1.84, 25.71], [-8.85, 3.63, 25.72], [-6.68, 4.2, 25.06], [-8.81, -0.29, 24.81], [-7.92, 2.07, 24.18], [-6.52, 0.27, 24.18], [-10.23, 2.7, 23.61], [-8.04, 4.22, 23.23], [-10.07, -1.17, 22.64], [-8.76, 0.64, 22.63], [-6.59, 1.2, 21.99], [-8.9, 2.71, 21.75], [-7.82, -0.95, 21.11], [-6.61, 3.28, 21.08], [-10.12, -0.34, 20.5], [-7.95, 1.18, 20.16], [-10.15, 1.81, 19.63], [-8.85, 3.69, 19.46], [-6.7, 4.21, 18.9], [-8.83, -0.26, 18.64], [-7.91, 2.06, 18.11], [-6.5, 0.22, 17.96], [-10.14, 2.52, 17.53], [-3.49, 4.35, 29.32], [-5.56, -1.17, 28.75], [-4.32, 0.68, 28.77], [-2.14, 1.14, 28.11], [-4.39, 2.73, 27.91], [-3.35, -0.94, 27.18], [-15.39, -2.77, 27.39], [-5.66, -0.31, 26.68], [-3.47, 1.24, 26.32], [-5.67, 1.84, 25.71], [-4.36, 3.63, 25.72], [-15.48, -1.81, 25.06], [-4.33, -0.29, 24.81], [-3.43, 2.07, 24.18], [-2.03, 0.27, 24.18], [-5.74, 2.7, 23.61], [-3.56, 4.22, 23.23], [-5.59, -1.17, 22.64], [-4.28, 0.64, 22.63], [-2.11, 1.2, 22.0], [-4.43, 2.72, 21.75], [-3.34, -0.94, 21.12], [-15.41, -2.72, 21.11], [-5.68, -0.32, 20.51], [-3.47, 1.26, 20.15], [-5.68, 1.86, 19.57], [-4.37, 3.69, 19.4], [-15.5, -1.79, 18.94], [-4.35, -0.21, 18.75], [-3.39, 2.08, 18.01], [-2.06, 0.27, 18.09], [-5.84, 2.73, 17.42]], "relaxed_positions_A": [[-8.81, 2.89, 6.52], [-10.18, 0.04, 6.64], [-5.81, 3.58, 7.22], [-7.18, 0.75, 7.39], [-2.79, -0.68, 9.3], [-8.82, 2.49, 9.51], [-11.78, 0.02, 10.12], [-5.84, 3.19, 10.34], [-7.32, 1.79, 12.35], [-2.78, -1.07, 12.41], [-10.43, 2.69, 12.98], [-5.73, -0.32, 13.64], [-6.08, 3.71, 14.88], [-7.78, 1.12, 15.42], [-3.95, -1.45, 16.31], [-10.77, 1.32, 15.49], [-2.83, 2.89, 6.52], [-4.2, 0.04, 6.64], [-13.11, -2.43, 7.22], [-1.2, 0.75, 7.39], [-14.75, -0.68, 9.3], [-2.84, 2.49, 9.51], [-5.8, 0.02, 10.12], [-13.14, -2.82, 10.34], [-1.35, 1.67, 12.18], [-14.67, -1.14, 12.54], [-4.35, 2.39, 12.86], [-17.62, -0.45, 13.35], [-13.35, -2.36, 15.29], [-1.49, 0.98, 15.21], [-3.39, 4.3, 16.17], [-4.58, 1.33, 15.72], [-10.13, -3.12, 6.52], [-16.15, 0.04, 6.64], [-7.14, -2.43, 7.22], [-13.16, 0.75, 7.39], [-8.77, -0.68, 9.3], [-10.14, -3.52, 9.51], [-17.76, 0.02, 10.12], [-7.16, -2.82, 10.34], [-13.33, 1.74, 12.28], [-8.68, -1.0, 12.43], [-11.7, -3.59, 12.89], [-11.72, -0.36, 13.34], [-7.12, -1.97, 15.93], [-13.55, 0.66, 15.64], [-10.31, -1.59, 15.7], [-11.78, -4.71, 15.69], [-12.28, -1.65, 29.38], [-5.72, 4.85, 28.81], [-13.12, -5.32, 28.83], [-10.93, -4.86, 28.17], [-13.18, -3.27, 27.97], [-16.8, -0.93, 27.24], [-10.9, -2.76, 27.45], [-1.17, -0.3, 26.74], [-12.26, -4.76, 26.38], [-14.46, -4.16, 25.77], [-13.16, -2.36, 25.78], [-10.99, -1.8, 25.12], [-4.5, 5.73, 24.87], [-12.22, -3.93, 24.24], [-15.48, 0.28, 24.24], [-14.53, -3.3, 23.67], [-12.35, -1.78, 23.29], [-5.76, 4.85, 22.68], [-13.08, -5.35, 22.68], [-10.91, -4.8, 22.06], [-13.22, -3.28, 21.78], [-16.83, -0.92, 21.15], [-10.92, -2.72, 21.15], [-1.18, -0.3, 20.56], [-12.29, -4.78, 20.21], [-14.49, -4.14, 19.65], [-13.14, -2.3, 19.51], [-10.95, -1.84, 18.92], [-4.56, 5.81, 18.71], [-12.26, -3.88, 18.13], [-15.57, 0.26, 18.11], [-14.46, -3.21, 17.54], [-7.8, -1.65, 29.38], [-14.52, -1.16, 28.81], [-13.29, 0.69, 28.83], [-11.1, 1.15, 28.17], [-8.7, -3.27, 27.97], [-12.31, -0.93, 27.24], [-6.41, -2.76, 27.45], [-14.62, -0.3, 26.74], [-12.43, 1.25, 26.38], [-9.98, -4.16, 25.77], [-8.67, -2.36, 25.78], [-6.51, -1.8, 25.12], [-13.29, -0.28, 24.87], [-12.39, 2.08, 24.24], [-11.0, 0.28, 24.24], [-10.05, -3.3, 23.67], [-7.86, -1.78, 23.29], [-14.55, -1.16, 22.69], [-13.24, 0.66, 22.68], [-11.07, 1.2, 22.05], [-8.72, -3.29, 21.78], [-12.31, -0.92, 21.15], [-6.43, -2.73, 21.12], [-14.63, -0.32, 20.57], [-12.44, 1.21, 20.19], [-9.99, -4.18, 19.7], [-8.64, -2.32, 19.47], [-6.45, -1.84, 18.87], [-13.38, -0.22, 18.69], [-12.38, 2.07, 18.1], [-11.09, 0.2, 18.03], [-9.98, -3.48, 17.63], [-7.97, 4.36, 29.38], [-10.04, -1.16, 28.81], [-8.8, 0.69, 28.83], [-6.62, 1.15, 28.17], [-8.87, 2.74, 27.97], [-7.83, -0.93, 27.24], [-6.58, 3.25, 27.45], [-10.14, -0.3, 26.74], [-7.95, 1.25, 26.38], [-10.15, 1.85, 25.77], [-8.84, 3.65, 25.78], [-6.68, 4.21, 25.12], [-8.81, -0.28, 24.87], [-7.91, 2.08, 24.24], [-6.51, 0.28, 24.24], [-10.22, 2.71, 23.67], [-8.03, 4.23, 23.29], [-10.06, -1.16, 22.68], [-8.76, 0.66, 22.68], [-6.59, 1.2, 22.05], [-8.9, 2.72, 21.78], [-7.82, -0.93, 21.13], [-6.61, 3.29, 21.13], [-10.13, -0.33, 20.54], [-7.95, 1.2, 20.2], [-10.15, 1.81, 19.66], [-8.85, 3.7, 19.49], [-6.69, 4.2, 18.92], [-8.87, -0.23, 18.66], [-7.9, 2.08, 18.14], [-6.53, 0.23, 18.03], [-10.13, 2.51, 17.55], [-3.49, 4.36, 29.38], [-5.55, -1.16, 28.81], [-4.32, 0.69, 28.83], [-2.14, 1.15, 28.17], [-4.38, 2.74, 27.97], [-3.35, -0.93, 27.24], [-15.38, -2.76, 27.45], [-5.66, -0.3, 26.74], [-3.46, 1.25, 26.38], [-5.67, 1.85, 25.77], [-4.36, 3.65, 25.78], [-15.48, -1.8, 25.12], [-4.33, -0.28, 24.87], [-3.43, 2.08, 24.24], [-2.03, 0.28, 24.24], [-5.74, 2.71, 23.67], [-3.55, 4.23, 23.29], [-5.59, -1.16, 22.68], [-4.28, 0.66, 22.68], [-2.11, 1.21, 22.05], [-4.43, 2.73, 21.77], [-3.35, -0.92, 21.15], [-15.41, -2.71, 21.16], [-5.67, -0.3, 20.56], [-3.47, 1.27, 20.19], [-5.68, 1.88, 19.61], [-4.36, 3.7, 19.44], [-15.48, -1.8, 18.97], [-4.38, -0.19, 18.77], [-3.39, 2.08, 18.05], [-2.07, 0.28, 18.11], [-5.81, 2.71, 17.46]], "largest_force_eV_per_A": 0.022}, "run_times": ["structure search with the learned potential PET-MAD and D3 (176 atoms): 243 s on 16 vCPUs (AMD EPYC).", "r²SCAN+rVV10 relaxation of a slab in our DFT code, 3 runs (48 to 176 atoms): 53 to 624 s each on 16 vCPUs (AMD EPYC).", "r²SCAN+rVV10 single point of a slab in our DFT code, 3 runs (48 to 176 atoms): 35 to 607 s each on 16 vCPUs (AMD EPYC, Intel Xeon)."]}